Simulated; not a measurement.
{"material": "amorphous Zn₇₉Mg₂₁ oxide", "family": "amorphous oxide semiconductors", "design": {"base": "Zn", "second": "Mg", "second_percent": 21, "third": null, "third_percent": 0, "fourth": null, "fourth_percent": 0}, "nominal_atomic_percent": {"Mg": 10.5, "O": 50.0, "Zn": 39.5}, "method": "One cell of this glass, which learned potentials quenched from the melt and DFT then relaxed. One cell's values scatter about the glass's. Springs kept the hot anions from pairing. So fast a quench leaves more disorder than a real glass has, and the composition may really crystallise or unmix. VASP then calculated the cells in r²SCAN+rVV10 at one k-point, without spin. A cell counts as relaxed if no force is over 0.15 eV/Å. A learned potential proposes how the ions follow a strain or a field, and directions in which it slides are pinned. That can leave one cell's modulus a fifth too high. The moduli are Voigt's averages, an upper bound. Neighbours are counted within 1.32 times the cation's usual distance to its three nearest anions, and their means are over the cations. The mean bond length averages each kind of bond's median. The formation energy is from the elements' crystals and molecules, whose runs had their own cutoff and k-meshes, with no correction. The electrons' responses are plain r²SCAN's. The spectrum is of independent electrons on a finer mesh, with the empty bands raised by HSE06's shift. Tauc's line is fitted where α is 30,000 to 200,000 per cm, and no gap is given where it ends well below the cells' lowest transitions. The index is at 633 nm, from ε∞ in a finite field, with that spectrum's dispersion.", "check_against_measurements": {"summary": "Against measurements on dense films and bulk glasses of oxides and oxynitrides, this method's mean error, and its root-mean-square error in a change, were: density 1% low and 5% (45 cases); Young's modulus 18% low and 21% (29 cases); index 1% high and 3% (34 cases); dielectric constant κ 3% low and 37% (76 cases); Tauc gap 13% low and 23% (31 cases, and 1 with no value). Over amorphous materials of all sorts, they were 1% high and 2% for 50 bond lengths, and 1% high and 13% for 53 coordination numbers. No formation energy or thermal conductivity was compared.", "properties": {"density": {"bar": "met", "least_change_taken_as_resolved": "12%"}, "Young's modulus": {"bar": "missed, with an error in a change of 21% (23% among films), against a bar of 11% and 64% for predicting no change", "least_change_taken_as_resolved": "26%"}, "refractive index": {"bar": "missed, with an error in a change of 4.1% among films, against a bar of 3.5% and 19% for predicting no change", "least_change_taken_as_resolved": "7%"}, "dielectric constant κ": {"bar": "missed, with an error in a change of 37% (45% among films), against a bar of 15% and 90% for predicting no change", "least_change_taken_as_resolved": "57%"}, "mean bond length": {"bar": "missed, with an error in a change of 2.7% among films, against a bar of 2% and 22% for predicting no change", "least_change_taken_as_resolved": "4%"}, "mean coordination number": {"bar": "missed, with an error in a change of 13% (15% among films), against a bar of 10% and 69% for predicting no change", "least_change_taken_as_resolved": "17%"}}}, "atoms_in_the_cell": {"Mg": 11, "O": 51, "Zn": 40}, "density_g_per_cm3": 5.007, "youngs_modulus_gpa": 96.704, "mean_coordination": 4.157, "mean_bond_length_angstrom": 1.987, "formation_energy_ev_per_atom": -1.79, "bulk_modulus_gpa": 112.048, "shear_modulus_gpa": 35.654, "failures": [], "structure_from_the_learned_potential": {"cubic_cell_side_angstrom": 10.731, "positions_angstrom": {"Mg": [[3.236, 8.255, 3.483], [5.579, 0.722, 6.718], [3.21, 8.036, 9.56], [3.042, 2.964, 5.926], [6.419, 5.421, 10.053], [4.231, 5.709, 5.094], [2.447, 0.713, 2.815], [0.952, 8.215, 1.517], [3.832, 0.733, 10.285], [8.602, 9.441, 2.171], [10.584, 1.26, 6.475]], "O": [[9.632, 2.892, 8.139], [5.797, 1.127, 10.233], [7.334, 4.597, 6.279], [8.463, 7.811, 6.899], [3.344, 7.757, 7.602], [3.684, 1.306, 6.958], [2.672, 2.251, 9.84], [9.435, 3.652, 2.704], [0.326, 4.437, 0.067], [1.307, 4.165, 3.572], [0.543, 7.798, 10.143], [8.899, 1.441, 0.258], [6.626, 2.14, 7.504], [3.462, 1.956, 4.136], [9.513, 0.082, 3.305], [5.604, 5.885, 1.028], [2.654, 6.742, 4.626], [10.292, 9.653, 0.853], [3.954, 4.564, 6.644], [2.861, 7.614, 1.508], [3.038, 5.932, 9.693], [7.826, 4.045, 10.331], [0.038, 6.708, 2.528], [5.251, 8.35, 2.973], [8.118, 7.704, 1.053], [4.999, 8.499, 10.514], [6.034, 9.702, 7.424], [2.699, 9.874, 10.062], [5.589, 6.984, 5.677], [3.956, 0.438, 1.576], [6.513, 2.78, 2.277], [3.534, 9.373, 5.194], [10.534, 5.606, 8.258], [9.024, 10.667, 6.233], [7.53, 5.663, 3.45], [1.315, 2.76, 6.771], [9.33, 2.522, 5.226], [10.224, 5.39, 5.479], [1.038, 1.791, 1.983], [1.783, 9.546, 2.866], [5.304, 4.104, 9.1], [6.939, 10.399, 1.763], [1.036, 0.821, 4.894], [6.296, 0.774, 4.716], [0.44, 0.428, 8.46], [0.329, 8.332, 5.594], [6.11, 6.653, 8.553], [8.147, 8.409, 3.794], [4.775, 4.316, 3.858], [8.036, 9.397, 9.448], [3.165, 4.085, 1.16]], "Zn": [[5.714, 1.237, 1.5], [3.639, 5.98, 0.995], [8.045, 9.7, 7.537], [7.431, 0.065, 10.612], [0.394, 9.885, 4.149], [4.805, 8.581, 6.466], [9.134, 8.864, 5.337], [5.686, 3.85, 7.104], [1.564, 2.979, 0.578], [6.157, 7.808, 1.217], [3.082, 3.716, 3.05], [8.232, 2.946, 6.82], [6.587, 7.284, 4.098], [3.64, 3.929, 9.947], [2.166, 8.055, 6.093], [9.858, 1.449, 9.377], [8.314, 0.909, 4.615], [5.412, 2.389, 3.941], [4.216, 5.99, 8.028], [0.906, 6.019, 4.261], [0.109, 4.796, 1.985], [9.352, 8.256, 10.375], [3.732, 9.317, 1.074], [0.806, 9.809, 9.845], [9.533, 4.363, 9.495], [6.014, 10.021, 3.491], [7.113, 6.428, 6.868], [8.861, 6.756, 2.605], [8.699, 4.453, 4.522], [10.129, 6.863, 6.811], [10.249, 0.732, 1.572], [2.825, 0.36, 5.492], [0.137, 4.19, 6.91], [6.112, 4.73, 2.474], [0.148, 2.535, 3.783], [6.202, 8.547, 9.042], [2.069, 1.592, 8.155], [8.255, 3.072, 1.315], [1.07, 5.975, 9.701], [6.618, 2.656, 9.435]]}}, "structure_relaxed_by_dft": {"cubic_cell_side_angstrom": 10.704, "positions_angstrom": {"Mg": [[3.219, 8.24, 3.476], [5.575, 0.727, 6.709], [3.223, 8.02, 9.542], [3.016, 2.958, 5.905], [6.403, 5.428, 10.031], [4.195, 5.688, 5.084], [2.441, 0.723, 2.806], [0.942, 8.208, 1.501], [3.847, 0.724, 10.243], [8.582, 9.378, 2.181], [10.573, 1.251, 6.452]], "O": [[9.596, 2.899, 8.135], [5.797, 1.139, 10.211], [7.319, 4.575, 6.238], [8.431, 7.8, 6.89], [3.321, 7.74, 7.59], [3.69, 1.318, 6.937], [2.681, 2.24, 9.807], [9.421, 3.712, 2.696], [0.351, 4.422, 0.06], [1.329, 4.165, 3.584], [0.528, 7.777, 10.104], [8.89, 1.451, 0.257], [6.618, 2.138, 7.497], [3.461, 1.948, 4.127], [9.497, 0.057, 3.301], [5.585, 5.876, 1.027], [2.633, 6.73, 4.613], [10.249, 9.61, 0.865], [3.927, 4.545, 6.631], [2.832, 7.593, 1.494], [3.052, 5.921, 9.674], [7.81, 4.072, 10.332], [0.019, 6.699, 2.506], [5.19, 8.341, 2.956], [8.09, 7.675, 1.066], [4.984, 8.502, 10.487], [6.021, 9.686, 7.406], [2.692, 9.854, 10.025], [5.555, 6.943, 5.673], [3.925, 0.469, 1.547], [6.52, 2.754, 2.286], [3.503, 9.333, 5.192], [10.513, 5.604, 8.245], [9.028, 10.652, 6.229], [7.497, 5.657, 3.431], [1.3, 2.749, 6.756], [9.323, 2.516, 5.202], [10.179, 5.383, 5.473], [1.017, 1.801, 1.994], [1.787, 9.534, 2.843], [5.308, 4.109, 9.07], [6.939, 10.357, 1.745], [1.047, 0.829, 4.879], [6.302, 0.781, 4.739], [0.436, 0.424, 8.413], [0.295, 8.305, 5.541], [6.1, 6.648, 8.536], [7.866, 8.615, 3.874], [4.779, 4.3, 3.865], [8.023, 9.377, 9.421], [3.158, 4.062, 1.157]], "Zn": [[5.703, 1.203, 1.526], [3.617, 5.963, 0.999], [8.035, 9.703, 7.522], [7.418, 0.069, 10.588], [0.398, 9.861, 4.142], [4.795, 8.557, 6.446], [9.064, 8.841, 5.314], [5.663, 3.831, 7.081], [1.562, 2.933, 0.553], [6.11, 7.812, 1.233], [3.099, 3.683, 3.042], [8.217, 2.925, 6.797], [6.519, 7.222, 4.062], [3.657, 3.911, 9.929], [2.141, 8.036, 6.083], [9.846, 1.452, 9.348], [8.303, 0.901, 4.606], [5.419, 2.372, 3.962], [4.21, 5.976, 8.003], [0.878, 6.027, 4.265], [0.21, 4.765, 1.977], [9.326, 8.238, 10.342], [3.714, 9.306, 1.097], [0.807, 9.756, 9.761], [9.511, 4.372, 9.485], [6.17, 9.917, 3.552], [7.094, 6.404, 6.848], [8.834, 6.538, 2.436], [8.664, 4.443, 4.519], [10.089, 6.851, 6.806], [10.224, 0.714, 1.569], [2.841, 0.36, 5.469], [0.124, 4.18, 6.904], [6.079, 4.687, 2.441], [0.16, 2.545, 3.791], [6.192, 8.54, 9.02], [2.076, 1.577, 8.127], [8.259, 3.065, 1.324], [1.1, 5.961, 9.665], [6.629, 2.666, 9.424]]}}, "run_times": ["melt and quench on the learned potential PET-MAD-S 1.6 (with VASP's single points, to correct its pressure), 6 runs (98 to 102 atoms): 1,659 to 4,938 s each on 16 vCPUs (AMD EPYC, Intel Xeon).", "r²SCAN+rVV10 relaxation in VASP, 6 runs (98 to 102 atoms): 984 to 2,724 s each on 16 vCPUs (AMD EPYC).", "r²SCAN response to a field in VASP, 4 runs (98 to 102 atoms): 1,941 to 7,131 s each on 16 vCPUs (AMD EPYC).", "r²SCAN+rVV10 force constants in VASP, 4 runs (98 to 102 atoms): 1,376 to 1,766 s each on 16 vCPUs (AMD EPYC, Intel Xeon).", "r²SCAN+rVV10 elastic constants in VASP, 6 runs (98 to 102 atoms): 1,833 to 5,162 s each on 16 vCPUs (AMD EPYC, Intel Xeon).", "HSE06 levels in VASP, 4 runs (98 to 102 atoms): 310 to 910 s each on 16 vCPUs (AMD EPYC).", "r²SCAN optical spectrum in VASP, 4 runs (98 to 102 atoms): 2,178 to 4,425 s each on 16 vCPUs (AMD EPYC)."]}